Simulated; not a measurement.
{"formula": "Ru3Si", "space_group": "P4/mmm", "property": "optical response and colour of a metal", "method": {"name": "r²SCAN", "program": "dft", "known_error": "In our tests on 21 metals, its reflectance near 633 nm missed the measured one by 4 percentage points in the median, but by 19 to 28 in copper, TiN and AuAl₂, and in an earlier test by 38 in VN."}, "notes": ["The spectrum is that of independent particles, without local fields or spin–orbit coupling. The free electrons' damping isn't calculated, but taken as 0.1 eV. The transitions between bands are smeared by 0.1 eV, and their lifetimes, which would smooth peaks and dips, are left out.", "A reflectance is a flat surface's at normal incidence, and the colour is that of its mirror reflection in daylight. They and ε are means over polarisations. The film is free-standing and has that mean ε, and the sunlight is AM1.5G. The sphere is far smaller than the wavelength, and a value for a range is a mean over photon energy. The dip is the lowest clear local minimum from 390 to 750 nm, and its place is only rough.", "The lowest plasmon is taken as the first energy at which ε₁ rises through zero with an ε₂ under 2, or under 5 if that zero is sharp. The strongest peak of energy loss can lie far higher. Over 8 eV ε₁ often grazes zero, so the plasmon can be many eV wide, and another zero could have counted. Its energy hasn't been tested against measurement."], "structure": {"cell": {"a": 2.808, "c": 6.59}, "sites": [["Ru", "1a", 0, 0, 0], ["Ru", "2h", 0.5, 0.5, 0.28], ["Si", "1b", 0, 0, 0.5]], "relaxed_in": "r²SCAN", "starting_structure": "a calculated one from the Alexandria database"}, "values": {"unscreened_plasma_energy_of_free_electrons_eV": 5.91, "least_unscreened_plasma_energy_over_polarisations_eV": 4.9, "polarisation_of_plasmon_and_onset": "across c", "lowest_plasmon_eV": 16.96, "interband_onset_eV": null, "reflectance_percent": {"450 nm": 63, "550 nm": 56, "633 nm": 66, "650 nm": 67}, "permittivity_at_633_nm": {"ε1": -10, "ε2": 27}, "dip_in_reflectance": {"wavelength_nm": 550, "reflectance_percent": 56}, "interband_ε2": {"0.5 eV": 70, "0.75 eV": 60, "1 eV": 61, "1.25 eV": 54, "1.5 eV": 46, "2 eV": 25, "3 eV": 32, "5 eV": 7.9}, "plasmonic_quality_−ε1/ε2_at_633_nm": 0.37, "colour_CIELAB": {"L*": 81, "a*": 7, "b*": -4, "C*": 8}, "sunlight_absorbed_by_an_opaque_piece_percent": 32, "daylight_through_a_10_nm_film_percent": 17, "width_of_hyperbolic_range_eV": 0.0, "absorption_of_a_small_sphere_in_water_um2_per_um3": {"400 to 700 nm": 8.3, "700 to 1350 nm": 2.8}, "mean_interband_ε2_from_800_to_2500_nm": 59}, "ground_state": {"method": "r²SCAN", "program": "dft", "energy_above_hull_meV_per_atom": 76, "magnetic_order": "none"}, "notes_on_the_results": {"notes": ["The DFT code found the electrons' ground state again for the spectrum, with its own PAW datasets, at the structure that an earlier build had relaxed. The spectrum's ε₁ includes, at each photon energy, the part from the empty bands above those that are summed, and from the atoms' cores where their datasets allow that.", "The free electrons' plasma energy is 5.91 eV (6.4 across c and 4.9 along c). The plasmon is given for light polarised across c, where the crystal conducts best. That polarisation's ε₁ first rises through zero at 2.30 eV, but with an ε₂ of 26 that is too damped to count as a plasmon. The lowest zero that is sharp, or has little loss, is the plasmon at 16.96 eV.", "Up to 8 eV, the mean ε₂ of the transitions between bands has a local peak of 37 at 2.8 eV. For light polarised across c, the ε₂ of the transitions between bands is already over 1 at 0.3 eV, the lowest energy that is looked at, so no onset is given. A clear window, in which it stays under 1 just above the plasmon, is looked for only where the plasmon lies under 5 eV.", "At 633 nm, depending on the polarisation, it reflects 69% across c and 60% along c, a contrast of 8 points by the unrounded values.", "Between 0.5 and 5 eV, a small sphere of it in water absorbs with its most prominent peak at 2.16 eV, where its cross-section for each volume is 9.8 μm² per μm³ and ε is −4.3 + 24i for the polarisation that absorbs most. By 5 eV that cross-section has risen further, to 65. The sphere's plasmon needs ε₁ near −3.5 and a small ε₂.", "From 7.43 eV to 8 eV, the highest that is looked at, ε₁ is negative for one polarisation and positive for another, and that is the widest of several such stretches. But to count as hyperbolic it has to be larger in size than ε₂ in both, and no such range is 0.05 eV wide. Within that stretch it comes nearest at 7.73 eV, where ε is 0.76 + 3.2i across c and −1.1 + 4.6i along c."]}, "run_times": {"this_property": ["r²SCAN single point with independent-particle optics (4 atoms, 1,152 k-points, 35 empty bands, k·p interpolation between the k-points): 10 s on 16 vCPUs (Intel Xeon)."]}}